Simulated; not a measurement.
{"formula": "Mg3Ru", "space_group": "Pmmn", "property": "Bader charges", "method": {"name": "r²SCAN, with Bader's analysis of the density", "program": "our DFT code", "known_error": "In our tests on over 100 crystals, our DFT code's and VASP's mean charges of an element differed by 0.01 e in the median, and by about 0.3 e at most, in perchlorates, where our DFT code's match a calculation with all the electrons."}, "notes": ["A Bader charge is not an oxidation state: in a salt it's usually smaller, and in an alloy it also counts how the atoms share the space.", "Our own script averages the atoms' charges, and gives any maximum of the density on a bond between two like atoms of a non-metal or metalloid to those atoms.", "Electrons between the atoms, as in an electride, count as an atom's unless the density has a maximum there."], "values": {"mean_charges_e": {"Mg": 1.45, "Ru": -4.36}, "mean_basin_volumes_Å3": {"Mg": 6.6, "Ru": 48.9}}, "structure": {"origin_choice": 2, "cell": {"a": 4.645, "b": 5.686, "c": 5.208}, "sites": [["Mg", "2a", 0.25, 0.25, 0.1313], ["Mg", "4e", 0.25, 0.5008, 0.6614], ["Ru", "2b", 0.25, 0.75, 0.1591]], "relaxed_in": "r²SCAN", "starting_structure": "a calculated one from the Open Quantum Materials Database"}, "ground_state": {"method": "r²SCAN", "program": "our DFT code", "energy_above_hull_meV_per_atom": 86, "magnetic_order": "none"}, "run_times": {"this_property": ["Our DFT code, r²SCAN single point with Bader charges (8 atoms, 672 k-points): 25 s on 4 vCPUs (AMD EPYC)."]}}